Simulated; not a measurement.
{"formula": "MnOF2", "space_group": "P-1", "property": "electric field gradients and quadrupole couplings", "method": {"name": "r²SCAN+U+rVV10 (U = 1.7 eV on Mn)", "program": "dft", "known_error": "In our tests on 74 crystals, none a known magnet or with a U, 83 quadrupole couplings lay typically 10% from the measured ones, but small ones can be far off, and in four salts with nearly degenerate d orbitals Fe's Mössbauer splittings were mostly 1.6 to 3 times too large."}, "notes": ["The gradients are for atoms at rest. Vzz is the tensor's principal value of largest size. A coupling is the size of eQVzz/h, for the isotope's tabulated quadrupole moment Q (Stone, IAEA, INDC(NDS)-0833, 2021). A site's number counts its element's sites in the structure's order.", "The gradients are those of the magnetic state, whose order, uneven filling of the orbitals or slight distortion can give a site a gradient or an asymmetry that the structure's symmetry forbids. Where it makes a site's atoms differ, the largest is given. An NQR line leaves out the hyperfine field of that order, which would split it.", "The remaining notes are on the crystal's structure and ground state.", "The crystal's structure is within 0.1 Å of space group C2/m.", "In our tests on five chlorides and bromides, the gap in r²SCAN with a U was up to 1.5 eV too narrow. We have tested no fluoride, whose gap may be several eV too narrow.", "r²SCAN+U+rVV10 can choose the wrong magnetic order, or give one to a crystal that really has none."], "caution": "The crystal's structure or ground state is in some doubt; see the notes after the results.", "values": {"sites": {"Mn": {"Vzz_1e21_V_per_m2": 5.16, "asymmetry": 0.04, "Vzz_axis": "at 67° to its shortest bond (to F)", "isotope": "55Mn", "quadrupole_coupling_size_MHz": 41.2, "highest_NQR_line_MHz": 12.3}, "O": {"Vzz_1e21_V_per_m2": 14.3, "asymmetry": 0.04, "isotope": "17O", "quadrupole_coupling_size_MHz": 8.86, "highest_NQR_line_MHz": 2.66}, "F1": {"Vzz_1e21_V_per_m2": -3.93, "asymmetry": 0.02}, "F2": {"Vzz_1e21_V_per_m2": -3.52, "asymmetry": 0.04}}}, "structure": {"cell": {"a": 3.316, "b": 5.737, "c": 6.996, "alpha": 105.88, "beta": 103.65, "gamma": 89.97}, "sites": [["Mn", "2i", 0.2625, 0.2578, 0.5225], ["O", "2i", 0.5172, 0.6083, 0.0392], ["F", "2i", -0.1745, 0.4817, 0.6502], ["F", "2i", 0.3166, 0.9489, 0.6357]], "relaxed_in": "r²SCAN+U+rVV10 (U = 1.7 eV on Mn)", "starting_structure": "a calculated one from the Alexandria database"}, "ground_state": {"method": "r²SCAN+U+rVV10", "program": "dft", "energy_above_hull_meV_per_atom": 165, "magnetic_order": "antiferromagnetic", "kind_of_order_is_decided_in_this_method": false}, "notes_on_the_results": {"notes": ["By Löwdin's projections, Mn's d orbitals hold 5.19 electrons, and dxy + dx²−y² − (dxz + dyz)/2 − dz² is +0.04, with z along the axis of Vzz. These counts move charge from anions to cations, so they compare only between sites with like neighbours, and to about 0.03 electron. A positive imbalance makes Vzz more positive, but uneven p orbitals, which aren't counted, often outweigh it.", "The remaining notes are on the crystal's structure and ground state.", "The crystal's relaxation moved far from the starting structure.", "Started from a learned potential's guess instead, DFT relaxes the crystal into another form, with space group C2/m and 12.49 Å³ per atom, which is 37 meV per atom lower, and which the energy above the hull doesn't count.", "Another structure of this formula, one from the Materials Project in space group P2_1/c, lies 27 meV per atom below the crystal.", "The crystal holds O₂ or O₃ units that are hardly reduced. They gain from oxygen's fitted energy without having reacted, so it looks more stable than it is.", "The magnetic order is undecided, since the lowest states are too close to rank with confidence.", "The gap depends on the order: in r²SCAN+U+rVV10 and on the same k-points, another state, with a net moment of 4.0 μB per formula unit, has a gap that is 0.39 eV narrower."]}, "run_times": {"this_property": ["r²SCAN+U+rVV10 single point with electric field gradients (16 atoms, 192 k-points, spin-polarised): 77 s on 4 vCPUs (Intel Xeon).", "r²SCAN+U+rVV10 single point (16 atoms, 192 k-points, spin-polarised): 2.6 min on 4 vCPUs (Intel Xeon).", "Together these used 15 vCPU-minutes."]}}